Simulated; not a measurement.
{"formula": "Zr6Bi2P", "space_group": "P-62m", "property": "Bader charges", "method": {"name": "r²SCAN, with Bader's analysis of the density", "program": "our DFT code", "known_error": "In our tests on over 100 crystals, our DFT code's and VASP's mean charges of an element differed by 0.01 e in the median, and by about 0.3 e at most, in perchlorates, where our DFT code's match a calculation with all the electrons."}, "notes": ["A Bader charge is not an oxidation state: in a salt it's usually smaller, and in an alloy it also counts how the atoms share the space.", "Our own script averages the atoms' charges, and gives any maximum of the density on a bond between two like atoms of a non-metal or metalloid to those atoms.", "Electrons between the atoms, as in an electride, count as an atom's unless the density has a maximum there.", "The values leave out spin–orbit coupling."], "values": {"mean_charges_e": {"Zr": 0.9, "Bi": -1.63, "P": -2.16}, "mean_basin_volumes_Å3": {"Zr": 18.5, "Bi": 32.7, "P": 22.2}}, "structure": {"cell": {"a": 7.711, "c": 3.864}, "sites": [["Zr", "3f", 0.2376, 0, 0], ["Zr", "3g", 0.625, 0, 0.5], ["Bi", "2c", "1/3", "2/3", 0], ["P", "1b", 0, 0, 0.5]], "relaxed_in": "r²SCAN", "starting_structure": "a calculated one from the Open Quantum Materials Database"}, "ground_state": {"method": "r²SCAN", "program": "our DFT code", "energy_above_hull_meV_per_atom": 0, "magnetic_order": "none"}, "run_times": {"this_property": ["Our DFT code, r²SCAN single point with Bader charges (9 atoms, 637 k-points): 34 s on 4 vCPUs (AMD EPYC)."]}}